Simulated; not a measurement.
{"formula": "TaPd4Cu", "space_group": "C2/m", "property": "electric field gradients and quadrupole couplings", "method": {"name": "r²SCAN", "program": "our DFT code", "known_error": "In our tests on 74 crystals, 83 quadrupole couplings of various elements lay typically 10% from the measured ones, and within 25% four times in five, though small ones can be far off."}, "notes": ["The gradients are for atoms at rest. Vzz is the tensor's principal value of largest size. A coupling is the size of eQVzz/h, for the isotope's tabulated quadrupole moment Q (Stone, IAEA, INDC(NDS)-0833, 2021). A site's number counts its element's sites in the structure's order.", "Spin–orbit coupling is left out, which can move the gradients at and beside Ta. In our tests it moved some heavy elements' by next to nothing, and Bi's in Bi₂Se₃ by over half."], "caution": "Some of these results are doubtful; see the notes after them.", "structure": {"cell": {"a": 9.18, "b": 3.625, "c": 5.613, "beta": 108.93}, "sites": [["Ta", "2a", 0, 0, 0], ["Pd", "4i", 0.3382, 0, 0.1721], ["Pd", "4i", 0.3462, 0, 0.6691], ["Cu", "2c", 0, 0, 0.5]], "relaxed_in": "r²SCAN", "starting_structure": "a calculated one from the Alexandria database"}, "values": {"sites": {"Ta": {"Vzz_1e21_V_per_m2": 8.17, "asymmetry": 0.89, "isotope": "181Ta", "quadrupole_coupling_size_MHz": 626, "highest_NQR_line_MHz": 123}, "Pd1": {"Vzz_1e21_V_per_m2": -4.62, "asymmetry": 0.11, "isotope": "105Pd", "quadrupole_coupling_size_MHz": 73.7, "highest_NQR_line_MHz": 22.1}, "Pd2": {"Vzz_1e21_V_per_m2": -9.71, "asymmetry": 0.37, "isotope": "105Pd", "quadrupole_coupling_size_MHz": 155, "highest_NQR_line_MHz": 45.4}, "Cu": {"Vzz_1e21_V_per_m2": 4.36, "asymmetry": 0.23, "Vzz_axis": "along c (towards a neighbouring Ta)", "isotope": "63Cu", "quadrupole_coupling_size_MHz": 23.2, "highest_NQR_line_MHz": 11.7}}}, "ground_state": {"method": "r²SCAN", "program": "our DFT code", "energy_above_hull_meV_per_atom": 26, "magnetic_order": "none"}, "notes_on_the_results": {"notes": ["By Löwdin's projections, Cu's d orbitals hold 9.72 electrons, and dxy + dx²−y² − (dxz + dyz)/2 − dz² is +0.08, with z along the axis of Vzz. These counts move charge from anions to cations, so they compare only between sites with like neighbours, and to about 0.03 electron. A positive imbalance makes Vzz more positive, but uneven p orbitals, which aren't counted, often outweigh it.", "The gradient at Pd1 and Pd2 is what is left of large parts that cancel. In our repeats of gradients over 0.3 × 10²¹ V/m² that passed our other checks, our DFT code's and VASP's sizes differed by over a quarter at 3 of 36 sites of Pd and 12 of 55 of Pt.", "At Ta, Pd1 and Pd2, a coarser mesh of k-points may change the gradient by up to a quarter, or by 0.04 × 10²¹ V/m² where it is small.", "Where the asymmetry is near 1, Vzz's sign and axis say little."]}, "run_times": {"this_property": ["Our DFT code, r²SCAN single point with electric field gradients, 2 runs (6 atoms): 14 s (2,160 k-points) and 36 s (4,500 k-points) on 16 vCPUs (AMD EPYC).", "Our DFT code, r²SCAN single point (6 atoms, 972 k-points): 38 s on 4 vCPUs (AMD EPYC).", "Together these used 16 vCPU-minutes."]}}